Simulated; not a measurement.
{"formula": "Y3Ag3Bi4", "space_group": "I-43d", "property": "refractive index and optical absorption", "method": {"name": "r²SCAN+rVV10 by independent particles, moved to HSE06's gap, without excitons, local fields, phonons or spin–orbit coupling", "program": "dft", "known_error": "In our tests on 54 crystals with direct gaps over 1.2 eV, it missed the refractive index measured below the gap by 3% on average, while Abbe numbers were about a quarter too high, and absorption near the edge was often only half the measured."}, "notes": ["If p, d or f levels of Bi form a band edge, spin–orbit coupling mixes them, which can brighten a weak or forbidden transition, though not one that parity forbids.", "The onsets share the error of HSE06's gap. In our tests on 56 compounds of Tl, Pb or Bi, HSE06 without spin–orbit coupling missed the measured gap by 0.5 eV on average, and was usually too wide.", "Coordinates of k are in the reciprocal axes of the conventional cell.", "The remaining notes are on the crystal's structure and ground state.", "With spin–orbit coupling a gap in r²SCAN+rVV10 is usually too narrow, so it needn't be nearer the real one than the gap without."], "caution": "Some of these results are doubtful; see the notes after them.", "values": {"refractive_index_at_long_wavelengths": 5.0, "electronic_permittivity": 25.0, "refractive_index_at_589_nm": 4.46, "abbe_number": null, "onset_of_direct_absorption_at_1_per_μm_eV": 1.1, "onset_above_band_gap_eV": 0.24, "onset_of_direct_absorption_at_10_per_μm_eV": 1.29, "direct_absorption_at_589_nm_per_μm": 71, "efficiency_of_an_ideal_solar_cell_0.5_μm_thick_by_direct_absorption_percent": 23.1}, "structure": {"cell": {"a": 10.082}, "sites": [["Y", "12a", 0.375, 0, 0.25], ["Ag", "12b", 0.875, 0, 0.25], ["Bi", "16c", 0.0877, 0.0877, 0.0877]], "relaxed_in": "r²SCAN+rVV10", "starting_structure": "a calculated one from the Alexandria database"}, "ground_state": {"method": "r²SCAN+rVV10", "program": "dft", "energy_above_hull_meV_per_atom": 123, "magnetic_order": "none"}, "notes_on_the_results": {"notes": ["Every transition is moved up by 0.18 eV, which makes the least direct gap 1.07 eV, as in HSE06. The band gap in HSE06 is 0.86 eV, and without phonons nothing is absorbed between the two.", "The transition across r²SCAN+rVV10's least direct gap, at a point near k = (0.11, 0, 0), is weak: its Kane energy 2|p|²/m is 0.14 eV, as a mean over polarisations. That is summed over the 2 transitions within about 0.03 eV of the lowest. The first transition at that point whose mean Kane energy is 1 eV or more lies 0.34 eV higher.", "Up to 8 eV, the mean ε₂, smoothed by 0.1 eV, has a peak of 43 at 1.7 eV.", "Light of 589 nm lies above the direct gap, so the index there is the real part of a complex one, which we haven't tested and which can change fast with the wavelength. The index doesn't rise from 656 nm to 486, where it is 5.04 and 4.19, so it has no Abbe number.", "Sunlight (AM1.5G) offers 52.1 mA/cm² above the band gap of 0.86 eV, of which a film 500 nm thick on a mirror, with no reflection at its front, absorbs 43.8 by direct transitions. With only the radiative loss of a perfect absorber with that gap, a film's efficiency would be 23.1%.", "Spin–orbit coupling, which is left out, narrows the least direct gap by 0.30 eV, and may move the onsets by as much. A solar cell's efficiency could be far from this one.", "The remaining notes are on the crystal's structure and ground state.", "The ground state's band edges weren't searched for again with spin–orbit coupling, so its gap with that may be too wide.", "At its size, the gap in r²SCAN+rVV10 is typically 20 to 40% too narrow, by our tests, and can be under half the real one."]}, "run_times": {"this_property": ["HSE06 single point with band energies (20 atoms, 3×3×3 k-mesh, bands at 5 k-points): 65 s on 16 vCPUs (AMD EPYC).", "r²SCAN+rVV10 single point with independent-particle optics (20 atoms, 4×4×4 k-mesh, 273 bands, k·p interpolation between the k-points): 2.7 min on 4 vCPUs (AMD EPYC).", "r²SCAN+rVV10 single point with independent-particle optics (20 atoms, 4×4×4 k-mesh, 1 k-point for the optics, 61 empty bands): 80 s on 4 vCPUs (AMD EPYC).", "Together these used 34 vCPU-minutes."]}}